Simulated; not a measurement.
{"material": "amorphous Bi₅₉Nb₄₁ oxide", "family": "optical oxide films and glasses", "design": {"base": "Bi", "second": "Nb", "second_percent": 41, "third": null, "third_percent": 0, "fourth": null, "fourth_percent": 0}, "nominal_atomic_percent": {"Bi": 20.27, "Nb": 14.09, "O": 65.64}, "method": "One cell of this glass, which learned potentials quenched from the melt and DFT then relaxed. One cell's values scatter about the glass's. Springs kept the hot anions from pairing. So fast a quench leaves more disorder than a real glass has, and the composition may really crystallise or unmix. VASP then calculated the cells in r²SCAN+rVV10 at one k-point, without spin. A cell counts as relaxed if no force is over 0.15 eV/Å. A learned potential proposes how the ions follow a strain or a field, and directions in which it slides are pinned. That can leave one cell's modulus a fifth too high. The moduli are Voigt's averages, an upper bound. Neighbours are counted within 1.32 times the cation's usual distance to its three nearest anions, and their means are over the cations. The mean bond length averages each kind of bond's median. The formation energy is from the elements' crystals and molecules, whose runs had their own cutoff and k-meshes, with no correction. The electrons' responses are plain r²SCAN's. The spectrum is of independent electrons on a finer mesh, with the empty bands raised by HSE06's shift. Tauc's line is fitted where α is 30,000 to 200,000 per cm, and no gap is given where it ends well below the cells' lowest transitions. The index is at 633 nm, from ε∞ in a finite field, with that spectrum's dispersion.", "check_against_measurements": {"summary": "Against measurements on dense films and bulk glasses of oxides and oxynitrides, this method's mean error, and its root-mean-square error in a change, were: density 1% low and 5% (45 cases); Young's modulus 18% low and 21% (29 cases); index 1% high and 3% (34 cases); dielectric constant κ 3% low and 37% (76 cases); Tauc gap 13% low and 23% (31 cases, and 1 with no value). Over amorphous materials of all sorts, they were 1% high and 2% for 50 bond lengths, and 1% high and 13% for 53 coordination numbers. No formation energy or thermal conductivity was compared.", "properties": {"density": {"bar": "met", "least_change_taken_as_resolved": "12%"}, "Young's modulus": {"bar": "missed, with an error in a change of 21% (23% among films), against a bar of 11% and 64% for predicting no change", "least_change_taken_as_resolved": "26%"}, "refractive index": {"bar": "missed, with an error in a change of 4.1% among films, against a bar of 3.5% and 19% for predicting no change", "least_change_taken_as_resolved": "7%"}, "dielectric constant κ": {"bar": "missed, with an error in a change of 37% (45% among films), against a bar of 15% and 90% for predicting no change", "least_change_taken_as_resolved": "57%"}, "Tauc gap": {"bar": "missed, with an error in a change of 23%, against a bar of 9% and 39% for predicting no change", "least_change_taken_as_resolved": "26%"}, "mean bond length": {"bar": "missed, with an error in a change of 2.7% among films, against a bar of 2% and 22% for predicting no change", "least_change_taken_as_resolved": "4%"}, "mean coordination number": {"bar": "missed, with an error in a change of 13% (15% among films), against a bar of 10% and 69% for predicting no change", "least_change_taken_as_resolved": "17%"}}}, "atoms_in_the_cell": {"Bi": 20, "Nb": 14, "O": 65}, "density_g_per_cm3": 6.799, "mean_coordination": 5.529, "mean_bond_length_angstrom": 2.177, "formation_energy_ev_per_atom": -2.077, "failures": ["It gave no elastic constants. They came out unstable, which this method's noise can cause."], "structure_from_the_learned_potential": {"cubic_cell_side_angstrom": 12.644, "positions_angstrom": {"Bi": [[8.31, 10.19, 0.775], [5.338, 9.42, 5.839], [5.461, 0.208, 1.727], [12.111, 9.762, 11.375], [6.347, 7.472, 10.626], [12.192, 11.529, 2.719], [7.878, 2.28, 12.564], [1.561, 5.931, 3.65], [9.909, 8.676, 4.487], [11.315, 3.45, 12.199], [0.075, 5.935, 9.276], [9.102, 3.281, 8.981], [2.913, 4.528, 6.984], [10.745, 0.191, 5.952], [0.424, 2.289, 3.738], [5.798, 11.995, 10.876], [8.357, 5.965, 2.61], [9.168, 2.487, 3.157], [5.115, 0.923, 6.98], [5.24, 4.801, 0.826]], "Nb": [[2.019, 7.409, 0.197], [10.37, 6.943, 11.521], [12.324, 2.307, 8.966], [11.372, 8.096, 1.53], [3.408, 5.31, 10.709], [5.23, 2.722, 10.27], [5.418, 8.643, 1.36], [3.257, 9.644, 11.103], [3.182, 7.867, 8.705], [2.629, 9.21, 3.593], [1.864, 1.206, 7.027], [8.002, 11.66, 3.94], [8.136, 12.457, 8.269], [5.147, 5.874, 4.273]], "O": [[2.715, 5.67, 0.049], [5.346, 7.703, 4.636], [11.053, 1.802, 4.032], [1.217, 10.346, 3.345], [11.949, 7.626, 3.164], [12.17, 9.756, 0.979], [8.748, 0.325, 5.057], [7.247, 4.214, 0.467], [3.541, 10.04, 5.007], [4.281, 8.417, 7.315], [12.49, 2.285, 10.802], [11.751, 7.866, 10.351], [9.761, 8.96, 2.337], [0.722, 0.645, 2.575], [1.675, 4.846, 10.17], [7.968, 1.658, 8.006], [6.623, 4.983, 3.562], [5.214, 6.093, 11.728], [4.058, 3.867, 9.341], [2.188, 7.666, 4.617], [1.8, 6.956, 7.949], [1.295, 2.889, 7.91], [2.583, 7.264, 10.768], [10.27, 6.564, 0.78], [6.211, 12.09, 3.634], [8.796, 6.712, 10.727], [0.158, 7.16, 0.35], [5.575, 6.936, 1.932], [5.061, 1.235, 9.048], [8.014, 12.168, 10.085], [6.65, 8.661, 12.392], [8.876, 11.729, 2.319], [4.275, 6.341, 9.242], [11.4, 5.336, 11.08], [2.406, 9.536, 9.381], [3.885, 8.573, 0.036], [4.797, 8.966, 10.156], [2.25, 7.826, 2.005], [0.465, 0.603, 8.199], [3.637, 5.434, 3.262], [1.609, 4.632, 5.294], [10.299, 8.815, 12.199], [9.67, 4.483, 3.231], [3.373, 2.446, 6.548], [6.516, 11.851, 7.534], [4.75, 5.067, 5.86], [4.271, 3.71, 11.755], [6.928, 3.337, 10.088], [6.891, 9.572, 2.174], [4.167, 9.602, 2.446], [3.259, 12.573, 7.187], [3.71, 11.352, 11.525], [8.209, 10.027, 4.783], [9.61, 11.669, 7.457], [9.728, 2.425, 1.094], [9.633, 3.046, 11.041], [8.695, 7.05, 4.373], [6.89, 1.651, 1.818], [5.475, 1.295, 11.665], [0.916, 1.107, 5.429], [11.667, 4.068, 8.639], [1.5, 9.267, 11.974], [6.532, 11.656, 0.288], [11.185, 11.298, 4.624], [10.577, 1.707, 8.592]]}}, "structure_relaxed_by_dft": {"cubic_cell_side_angstrom": 11.678, "positions_angstrom": {"Bi": [[7.451, 9.67, 1.306], [4.741, 9.339, 5.021], [5.95, 1.301, 2.643], [10.411, 9.551, 10.149], [5.768, 7.652, 9.843], [11.069, 10.514, 3.192], [7.704, 2.076, 11.265], [1.002, 4.729, 2.783], [8.351, 7.223, 4.585], [11.14, 3.312, 11.151], [11.354, 6.136, 7.762], [8.491, 3.652, 8.14], [2.516, 3.906, 6.102], [11.033, 9.744, 6.557], [1.974, 1.478, 2.534], [5.249, 11.434, 10.615], [7.827, 4.566, 2.161], [10.166, 1.97, 2.513], [5.635, 1.036, 6.435], [4.519, 4.496, 0.66]], "Nb": [[1.444, 7.132, 0.123], [9.247, 6.455, 10.434], [11.643, 1.657, 8.049], [10.003, 7.389, 1.675], [2.82, 5.337, 9.475], [4.697, 2.76, 9.296], [4.395, 8.226, 1.774], [2.447, 9.529, 10.302], [2.902, 8.191, 7.575], [1.995, 7.852, 3.936], [2.341, 0.539, 6.049], [8.042, 10.551, 4.951], [8.451, 11.557, 8.037], [4.823, 5.376, 3.703]], "O": [[2.046, 5.384, 11.502], [4.09, 7.267, 3.754], [0.576, 2.784, 1.473], [0.481, 8.905, 4.102], [10.579, 6.676, 3.182], [10.513, 9.223, 1.602], [9.437, 11.401, 5.921], [7.022, 3.984, 0.284], [2.626, 8.719, 5.621], [4.713, 8.436, 6.93], [0.452, 1.991, 9.808], [10.569, 7.588, 9.263], [8.229, 7.753, 2.498], [0.486, 0.131, 1.898], [1.193, 4.899, 8.596], [7.907, 1.673, 7.483], [5.613, 3.866, 2.694], [4.575, 5.977, 10.334], [3.801, 3.908, 8.034], [1.625, 6.128, 4.545], [0.955, 7.704, 7.183], [1.707, 2.077, 7.224], [2.01, 7.217, 9.855], [8.941, 5.947, 0.591], [6.442, 0.145, 4.441], [7.711, 6.198, 9.54], [11.253, 6.749, 0.242], [5.052, 6.405, 1.608], [4.67, 1.038, 8.52], [7.675, 11.407, 9.687], [5.723, 8.719, 0.088], [8.47, 10.839, 3.146], [3.325, 6.406, 7.851], [10.258, 5.131, 9.531], [1.859, 9.756, 8.529], [3.155, 8.33, 0.217], [4.003, 8.846, 9.325], [1.678, 7.165, 2.03], [0.605, 0.002, 6.901], [3.18, 4.639, 2.517], [1.309, 2.994, 4.065], [8.968, 8.345, 11.156], [9.956, 4.01, 2.436], [3.517, 2.01, 5.538], [6.978, 10.951, 6.798], [4.37, 4.647, 5.292], [3.306, 3.632, 10.395], [6.456, 3.299, 9.199], [5.764, 9.254, 2.556], [3.112, 9.229, 2.814], [3.955, 11.215, 6.304], [3.107, 11.105, 10.988], [7.039, 8.871, 5.026], [9.398, 9.734, 8.062], [9.802, 1.837, 0.443], [9.181, 2.85, 9.915], [6.524, 6.003, 4.124], [7.835, 2.188, 2.393], [5.045, 1.832, 11.072], [1.74, 0.153, 4.381], [10.606, 3.005, 7.384], [0.771, 9.049, 11.14], [6.296, 11.596, 0.976], [9.526, 9.079, 5.008], [10.227, 0.455, 8.529]]}}, "run_times": ["melt and quench on the learned potential PET-MAD-S 1.6 (with VASP's single points, to correct its pressure), 6 runs (99 atoms): 8,045 to 10,615 s each on 4 vCPUs (AMD EPYC).", "r²SCAN+rVV10 relaxation in VASP, 6 runs (99 atoms): 715 to 6,646 s each on 16 vCPUs (AMD EPYC, Intel Xeon).", "r²SCAN response to a field in VASP, 4 runs (99 atoms): 2,300 to 7,102 s each on 16 vCPUs (AMD EPYC).", "r²SCAN response to a field in VASP (again, by damped steps, as the Born charges had missed their sum rule) (99 atoms): 2,411 s on 16 vCPUs (Intel Xeon).", "r²SCAN+rVV10 force constants in VASP, 2 runs (99 atoms): 681 to 943 s each on 16 vCPUs (AMD EPYC, Intel Xeon).", "r²SCAN+rVV10 elastic constants in VASP, 4 runs (99 atoms): 921 to 1,239 s each on 16 vCPUs (AMD EPYC).", "HSE06 levels in VASP, 4 runs (99 atoms): 231 to 394 s each on 16 vCPUs (AMD EPYC).", "r²SCAN optical spectrum in VASP, 4 runs (99 atoms): 653 to 1,153 s each on 16 vCPUs (AMD EPYC).", "r²SCAN response to a field in VASP (again, by damped steps, as the Born charges had missed their sum rule), with no result, 2 runs: 3,648 to 6,321 s each on 16 vCPUs (AMD EPYC).", "r²SCAN+rVV10 elastic constants in VASP, with no result, 2 runs: 1,621 to 1,883 s each on 16 vCPUs (AMD EPYC)."]}